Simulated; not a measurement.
{"formula": "KAgF5", "space_group": "C2/m", "property": "electric field gradients and quadrupole couplings", "method": {"name": "r²SCAN", "program": "dft", "known_error": "In our tests on 74 crystals, 83 quadrupole couplings of various elements lay typically 10% from the measured ones, and within 25% four times in five, though small ones can be far off."}, "notes": ["The gradients are for atoms at rest. Vzz is the tensor's principal value of largest size. A coupling is the size of eQVzz/h, for the isotope's tabulated quadrupole moment Q (Stone, IAEA, INDC(NDS)-0833, 2021). A site's number counts its element's sites in the structure's order."], "caution": "Some of these results are doubtful; see the notes after them.", "structure": {"cell": {"a": 9.01, "b": 4.16, "c": 5.989, "beta": 113.32}, "sites": [["K", "2a", 0, 0, 0], ["Ag", "2d", 0, 0.5, 0.5], ["F", "2c", 0, 0, 0.5], ["F", "4i", 0.332, 0, 0.1802], ["F", "4i", 0.3575, 0, 0.666]], "relaxed_in": "r²SCAN", "starting_structure": "a guess, made by putting other elements into another crystal's structure, and relaxing or resizing it with learned potentials"}, "values": {"sites": {"K": {"Vzz_1e21_V_per_m2": 1.34, "asymmetry": 0.93, "Vzz_axis": "at 74° to its shortest bond (to F)", "isotope": "39K", "quadrupole_coupling_size_MHz": 1.95, "highest_NQR_line_MHz": 1.11}, "Ag": {"Vzz_1e21_V_per_m2": -6.37, "asymmetry": 0.17}, "F1": {"Vzz_1e21_V_per_m2": 28.2, "asymmetry": 0.1}, "F2": {"Vzz_1e21_V_per_m2": 25.5, "asymmetry": 0.01}, "F3": {"Vzz_1e21_V_per_m2": 26.4, "asymmetry": 0.03}}}, "ground_state": {"method": "r²SCAN", "program": "dft", "energy_above_hull_meV_per_atom": 4, "magnetic_order": "none"}, "notes_on_the_results": {"notes": ["At Ag, F1, F2 and F3, a coarser mesh of k-points may change the gradient by up to a quarter, or by 0.04 × 10²¹ V/m² where it is small.", "Where the asymmetry is near 1, Vzz's sign and axis say little.", "The remaining notes are on the crystal's structure and ground state.", "By the formula's charges, there are holes on its Ag or its anions, which r²SCAN may spread too far. So the real crystal may have moments or a gap, as most other salts with such holes do in our calculations."]}, "run_times": {"this_property": ["r²SCAN single point with electric field gradients, 2 runs (7 atoms): 14 s (1,760 k-points) and 35 s (3,840 k-points) on 16 vCPUs (Intel Xeon)."]}}